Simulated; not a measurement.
{"formula": "Rh5IrIn6", "space_group": "P2/m", "property": "band gap", "method": {"name": "HSE06, without phonons or spin–orbit coupling", "program": "dft", "known_error": "In our tests HSE06 closed several narrow gaps, of up to 0.3 eV, and an optical one of 0.75 eV. A zero can also be false where the real crystal has a lower symmetry."}, "structure": {"cell": {"a": 4.59, "b": 6.278, "c": 7.115, "beta": 105.05}, "sites": [["Rh", "1a", 0, 0, 0], ["Rh", "2m", 0.3327, 0, 0.6663], ["Rh", "2n", 0.3317, 0.5, 0.6666], ["Ir", "1b", 0, 0.5, 0], ["In", "2j", 0.5, 0.2488, 0], ["In", "4o", 0.1681, 0.2496, 0.3344]], "relaxed_in": "r²SCAN", "starting_structure": "a calculated one from the Alexandria database"}, "values": {"band_gap_eV": 0.0, "band_gap_with_spin_orbit_eV": null}, "ground_state": {"method": "r²SCAN", "program": "dft", "energy_above_hull_meV_per_atom": 11, "band_gap_eV": 0.0, "band_gap_with_spin_orbit_eV": 0.0, "magnetic_order": "none"}, "notes_on_the_results": {"notes": ["HSE06 with spin–orbit coupling wasn't run, since so plain a metal would have no gap with it either."]}, "run_times": {"this_property": ["HSE06 single point with band energies (12 atoms, 72 k-points, bands at 5 k-points): 39 s on 16 vCPUs (AMD EPYC)."]}}